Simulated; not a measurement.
{"formula": "CsLu7Se11", "space_group": "Cmce", "property": "relaxed structure and ground state", "method": {"name": "optB86b-vdW", "program": "VASP 6.6.1", "in_general": "The crystal is relaxed with density functional theory in VASP, a plane-wave PAW code, using optB86b-vdW, a nonlocal van der Waals functional, with spin. DFT starts from a learned potential's guess (PET-MAD or PET-OMat) where that lies near the starting structure, and from the starting structure too where the guess goes far. A few collinear magnetic orders are tried wherever a moment survives, and the relaxation keeps the starting symmetry unless such an order lowers it. All this is at 0 K, for perfectly ordered crystals, without zero-point energy, spin–orbit coupling or a Hubbard U. VASP gives the energies, forces and stresses, and our own optimiser moves the atoms and the cell, with the stress corrected for the finite cutoff."}, "values": {"volume_Å3_per_atom": 28.1, "density_g_per_cm3": 6.92, "formation_energy_eV_per_atom": -1.828, "band_gap_eV": 1.37, "least_direct_gap_eV": 1.49, "magnetic_order": "none"}, "structure": {"cell": {"a": 15.843, "b": 13.837, "c": 19.484}, "sites": [["Cs", "8f", 0, 0.086, 0.0948], ["Lu", "8c", 0.25, 0.25, 0], ["Lu", "8d", 0.3746, 0, 0], ["Lu", "8f", 0, 0.0939, 0.6751], ["Lu", "16g", 0.1265, 0.1742, 0.3289], ["Lu", "16g", 0.2464, 0.0822, 0.8404], ["Se", "8e", 0.25, 0.2591, 0.25], ["Se", "8f", 0, 0.0768, 0.4115], ["Se", "8f", 0, 0.2379, 0.246], ["Se", "16g", 0.1237, 0.1647, 0.5818], ["Se", "16g", 0.1256, 0.1697, 0.9177], ["Se", "16g", 0.1285, 0.001, 0.7473], ["Se", "16g", 0.2479, 0.0856, 0.4171]], "relaxed_in": "optB86b-vdW", "starting_structure": "a measured one from the Crystallography Open Database", "before_relaxation": {"space_group": "Cmce", "cell": {"a": 15.849, "b": 13.858, "c": 19.509}, "sites": [["Cs", "8f", 0, 0.0869, 0.0931], ["Lu", "8c", 0.25, 0.25, 0], ["Lu", "8d", 0.3752, 0, 0], ["Lu", "8f", 0, 0.0953, 0.6754], ["Lu", "16g", 0.1266, 0.1742, 0.3281], ["Lu", "16g", 0.2456, 0.0816, 0.8405], ["Se", "8e", 0.25, 0.2606, 0.25], ["Se", "8f", 0, 0.0756, 0.4104], ["Se", "8f", 0, 0.237, 0.2459], ["Se", "16g", 0.1244, 0.1634, 0.5818], ["Se", "16g", 0.1264, 0.1703, 0.9175], ["Se", "16g", 0.1288, 0.0015, 0.7468], ["Se", "16g", 0.2468, 0.0861, 0.417]]}}, "measured": ["Measured at an unlisted temperature: a = 15.849 Å, b = 13.858 Å and c = 19.509 Å (Lin et al., Inorganic Chemistry, 2012; COD 4328907). The relaxed volume is 0.3% smaller. In the measured cell, the relaxed fractional coordinates put every atom within 0.04 Å of its measured place."], "notes_on_the_results": {"notes": ["Relaxed CsLu₇Se₁₁: space group Cmce, 76 atoms in the primitive cell, 28.10 Å³ per atom, 6.92 g/cm³", "Neighbours: Cs has 11 Se at 3.62 to 4.15 Å. Lu1, Lu2, Lu3 and Lu4 have 6 Se at 2.71 to 2.90 Å [LuSe₆ octahedron, angles 84 to 98°]. Lu5 has 6 Se at 2.72 to 2.85 Å and 1 Lu at 3.53 Å [LuSe₆ octahedron, angles 85 to 96°]. Se1 has 4 Lu (2 at 2.75 and 2 at 2.82 Å). Se2 has 5 Lu (2 at 2.84 and 3 at 2.90 Å). Se3 has 3 Lu (1 at 2.71 and 2 at 2.72 Å) and 1 Cs at 3.62 Å. Se4 and Se6 have 4 Lu at 2.78 to 2.85 Å and 1 Cs at 3.88 to 3.98 Å. Se5 has 3 Lu (1 at 2.72 and 2 at 2.77 Å) and 2 Cs at 4.07 and 4.15 Å. Se7 has 4 Lu (1 at 2.76, 2 at 2.79 and 1 at 2.86 Å) and 1 Cs at 4.00 Å.", "Formation energy: −1.828 eV per atom, from bcc Cs (space group Im-3m), hcp Lu (space group P6_3/mmc) and trigonal Se (space group P3_121).", "Magnetism: no moments survive from a start with parallel spins.", "Band gap (optB86b-vdW): 1.37 eV, indirect, from Γ to the zone-boundary point k = (1, 0, 0). The least direct gap is 1.49 eV, at Γ. Here k is in the reciprocal axes of the conventional cell."]}, "run_times": {"this_calculation": ["The learned potential PET-MAD, first guess at the structure, which DFT may not use (76 atoms): 16 s on 4 vCPUs (AMD EPYC).", "VASP, optB86b-vdW single point, 2 runs (76 atoms): 31 min (4 k-points, spin-polarised, light settings) and 50 min (16 k-points) on 32 vCPUs (AMD EPYC).", "The learned potential PET-OMat, finite-difference Hessian to precondition DFT's relaxation (76 atoms): 17 s on 4 vCPUs (Intel Xeon).", "VASP, optB86b-vdW relaxation (76 atoms, 4 k-points, 5 steps): 1.9 h on 32 vCPUs (AMD EPYC).", "VASP, optB86b-vdW single point with band energies (76 atoms, 8 k-points, bands at 20 k-points): 1.7 h on 32 vCPUs (AMD EPYC).", "Together these used 158 vCPU-hours."]}}